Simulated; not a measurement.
{"formula": "Zr4InGeC2", "space_group": "P-6m2", "property": "Bader charges", "method": {"name": "r²SCAN, with Bader's analysis of the density", "program": "our DFT code", "known_error": "In our tests on over 100 crystals, our DFT code's and VASP's mean charges of an element differed by 0.01 e in the median, and by about 0.3 e at most, in perchlorates, where our DFT code's match a calculation with all the electrons."}, "notes": ["Sites are numbered by element in the order of the structure's list, and are given only where an element's atoms differ by 0.05 e or more.", "A Bader charge is not an oxidation state: in a salt it's usually smaller, and in an alloy it also counts how the atoms share the space.", "Our own script averages the atoms' charges, and gives any maximum of the density on a bond between two like atoms of a non-metal or metalloid to those atoms.", "Electrons between the atoms, as in an electride, count as an atom's unless the density has a maximum there."], "structure": {"cell": {"a": 3.355, "c": 14.354}, "sites": [["Zr", "2g", 0, 0, 0.3494], ["Zr", "2h", "1/3", "2/3", 0.175], ["In", "1a", 0, 0, 0], ["Ge", "1d", "1/3", "2/3", 0.5], ["C", "2i", "2/3", "1/3", 0.2611]], "relaxed_in": "r²SCAN", "starting_structure": "a calculated one from the Open Quantum Materials Database"}, "values": {"mean_charges_e": {"Zr": 1.64, "In": -0.96, "Ge": -1.16, "C": -2.21}, "charges_of_unlike_sites_e": {"Zr1": 1.67, "Zr2": 1.6}, "mean_basin_volumes_Å3": {"Zr": 14.1, "In": 29.2, "Ge": 24.8, "C": 14.8}}, "ground_state": {"method": "r²SCAN", "program": "our DFT code", "energy_above_hull_meV_per_atom": 42, "magnetic_order": "none"}, "run_times": {"this_property": ["Our DFT code, r²SCAN single point with Bader charges (8 atoms, 900 k-points): 23 s on 4 vCPUs (AMD EPYC)."]}}